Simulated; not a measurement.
{"formula": "Sc2TaCo3", "space_group": "Cmmm", "property": "plasma frequency and Fermi velocity", "method": {"name": "r²SCAN", "program": "The DFT code and BoltzTraP2 26.3.1", "known_error": "In our tests on 28 metals, its plasma frequencies missed the measured ones by 13% in the median and were mostly too high, most of all in the magnets Fe and FeSn, at 1.7 and 2.6 times the measured."}, "notes": ["BoltzTraP2 interpolated the bands from 908 irreducible k-points. The sums over the Fermi surface are at 300 K, without spin–orbit coupling. The plasma frequency is Drude's, unscreened. All electrons are taken to have one mean free path λ, which isn't calculated. Correlations that make electrons heavier are left out.", "These are the figures of the magnetic order that is given, and can change much with that order.", "The remaining notes are on the crystal's structure and ground state.", "r²SCAN can give a metal moments that are too large, or that the real one lacks, and can choose the wrong order."], "values": {"plasma_frequency_eV": 3.6, "rms_fermi_velocity_1e5_m_per_s": 4.82, "resistivity_times_mean_free_path_1e-16_ohm_m2": 19.2, "lowest_plasma_frequency_eV": 2.8, "highest_plasma_frequency_eV": 4.2, "resistivity_times_mean_free_path_along_best_axis_1e-16_ohm_m2": 15.2, "resistivity_times_mean_free_path_along_worst_axis_1e-16_ohm_m2": 29.3, "spin_polarisation_of_current_percent": 60}, "structure": {"cell": {"a": 4.413, "b": 13.314, "c": 3.093}, "sites": [["Sc", "4i", 0, 0.3319, 0], ["Ta", "2a", 0, 0, 0], ["Co", "2c", 0.5, 0, 0.5], ["Co", "4j", 0, 0.155, 0.5]], "relaxed_in": "r²SCAN", "starting_structure": "a calculated one from the Alexandria database"}, "ground_state": {"method": "r²SCAN", "program": "dft", "energy_above_hull_meV_per_atom": 0, "magnetic_order": "ferromagnetic"}, "notes_on_the_results": {"notes": ["The plasma frequency is 4.20 eV along c, 3.67 along a and 2.80 along b, with a root mean square of 3.60.", "The resistivity times λ is 15.2 × 10⁻¹⁶ Ω m² along c, 17.8 along a and 29.3 along b, with a harmonic mean of 19.2.", "The mean plasma frequency is 3.22 eV for the majority spin and 1.61 eV for the minority spin, which add in squares. In these sums the two spins have 0.26 and 0.06 states per eV and atom, with root-mean-square velocities of 4.82 and 4.84 × 10⁵ m/s. With one relaxation time, the current's spin polarisation is 60%, in favour of the majority spin."]}, "run_times": {"this_property": ["r²SCAN single point with band energies, 6 runs (6 atoms, 972 k-points, spin-polarised): from 17 s (bands at 320 k-points) to 22 s (bands at 454 k-points) on 16 vCPUs (AMD EPYC), summing to 2.0 min.", "BoltzTraP2, band interpolation and Boltzmann transport, 3 runs (6 atoms, 11 bands): from 8 s (152 irreducible k-points) to 12 s (908 irreducible k-points) on 4 vCPUs (AMD EPYC), summing to 28 s.", "Together these used 33 vCPU-minutes."]}}